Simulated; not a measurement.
{"subject": "A step of wet etching: the Ge–H bond of GeH(GeH₃)F–H, attacked in water by HF₂⁻, with 3 further water molecules", "context": "The cluster is a free molecule that stands for one site of germanium, with no lattice to hold it. The etchant is met in buffered and dilute HF. Clusters and etchants are crossed systematically, so this needn't be a workable etch, and one step's rate isn't a film's etch rate.", "cluster_smiles": "[F][GeH:1]([GeH3])[H:2]", "etchant_smiles": "[F-:3].F", "numbered_atoms": "1 is the centre, 2 leaves it, and 3 or an atom like it attacks. Protons on N, O, S and halogens are free to move, so the names are of the starting forms.", "total_charge": -1, "method": {"search": "A learned potential (OrbMol-v2), with a correction for the solvent that we fitted to DFT, searched at random for the complexes, intermediates and saddles, with protons passing directly or by way of the other molecules. It kept only paths on which the named etchant breaks the named bond, though a water may bind the centre too, and which leave the cluster's other bonds whole. So an attack by another of the molecules, on another bond or on a capping group may be faster. Most of that search ran on a quicker network that we taught to copy the potential, which then refined the lowest. All structures are closed shells, so no path by way of radicals, or of the solid's own electrons and holes, was searched.", "structures_and_vibrations": "B3LYP-D4 in PySCF, in a C-PCM continuum of water with SMD's radii (but at least 2 Å for metals), then converged the lowest candidates, followed each saddle downhill to both its ends by relaxations in short steps, and gave the vibrations, by differences of its forces. Its basis is def2-SVP on H to F, and def2-TZVP on heavier atoms without the main groups' f functions, with diffuse functions on N, chalcogens and halogens. Every structure, vibration and energy here is from DFT or beyond. ", "energies": "Final energies are single points by PySCF, in the def2-TZVPD basis with density fitting, in SMD's continuum of water at 25 °C, with SMD18's radii for Br and I and at least 2 Å for each metal. Elements past Kr have def2's scalar-relativistic core potentials, and there is no other relativity, no spin–orbit coupling and no counterpoise correction. The second continuum is C-PCM, with 1.2 times the van der Waals radii (1.32 Å for H, and at least 2.4 Å for metals) and no surface tensions. The values in a vacuum are on the same structures. There most ions with two or more negative charges don't bind their last electrons, which only the basis holds in. CCSD(T) is a composite estimate of its basis limit in a vacuum, with ωB97M-V's solvation energy added: Hartree–Fock in quadruple zeta, MP2's correlation extrapolated from triple and quadruple zeta (both by PySCF), and Psi4's DLPNO-CCSD(T) less its local MP2 in triple zeta, with its normal cut-offs, but for a tight one on pairs and looser ones on triples. The bases are jun-cc-pV(n+d)Z for H, B to F and Al to Cl, cc-pwCVnZ for the d block, and aug-cc-pwCVnZ less its highest diffuse shell for the heavier p block, with core potentials from Cu on. The d block's outer cores and the heavier p block's d shells are correlated, and other cores are frozen. On 14 small reactions of ours, the local approximation was 0.014 eV (0.6% of their mean size) from canonical CCSD(T) on average, and at most 0.04 eV (3%), and bound every complex a little too weakly.", "charges_and_bond_orders": "Charges, Wiberg's bond orders (both in intrinsic atomic orbitals) and frontier levels are ωB97M-V's in SMD. Atoms are numbered by their lines in that point's own structure, and angles are in degrees.", "free_energies": "A free energy adds to each method's energy the zero-point and thermal terms of a rigid rotor and harmonic oscillator, with Grimme's free-rotor entropy for soft modes, at 1 mol/L. Each state is the lowest arrangement that was found for it, with no symmetry number or entropy of conformers, so values are for one bond. Changes of conformer and of hydrogen bonds, the moves of protons away from an intermediate's centre or within the reactants' and products' complexes, and a metal's uptake of water are all taken to be fast.", "barriers_and_rates": "The barrier is the largest rise in free energy along the path, from the separate reactants, their complex, or any intermediate that is reached before that rise's top. B3LYP-D4, with estimated thermal terms, judges which minima off the path are so reached. But where such a minimum seemed deep enough to raise the barrier, and its way in lay within about 30 kJ/mol of that top, ωB97M-V at 25 °C settles it for all methods. Every method's barrier is along the path that is lowest by ωB97M-V, which needn't be its own lowest. Rates are Eyring's, with no tunnelling or recrossing. The continuum is that of pure water at 25 °C at every temperature, which is a rough stand-in for a hot or concentrated bath, and its own entropy is counted in the energy. Bringing molecules together costs a gas's entropy here, so a barrier from the separate reactants probably grows too fast with temperature, by roughly 15 kJ/mol in 100 K, and these rates give no reliable activation energy."}, "known_errors": "These calculations missed their check against measurements, in every method. On 31 measured rates of molecules in water, ωB97M-V's barriers are 13 kJ/mol (17%) off on average, which is over a hundredfold in rate. It orders 49 of 53 clearly different pairs of molecules' rates rightly, but its differences are about as far off as the measured ones are large. Against 19 etch rates of Si, Ge and their compounds, each taken as one site's barrier, it's 27 kJ/mol (30%) off, and orders only 16 of 21 clear pairs rightly, so it doesn't predict selectivities. Its 22 activation energies are 30 kJ/mol (51%) too low on average. No molecule tested an oxidation, fluoride's attack on Si, or any bond of Si or Ge but Si–O, and nothing tested HfO₂, ZrO₂, a low-k film or any III–V compound but AlN. For bonds of Ge, ωB97M-V rightly makes SiGe slower than Si in TMAH, but with a barrier 40 kJ/mol (46%) too high. That of Ge in H₂O₂ is 57 (83%) too high, which wrongly makes it slower than Si there, though it really etches far faster. In our own tests, three new searches in place of the one, with an earlier and less thorough way of following them up, moved 102 barriers by 4 kJ/mol (6%) on average, 13 of them by over 10, and by at most 26. Converging and vibrating the structures again in a triple-zeta basis on every atom moved 21 smaller cases' barriers by 1.2 kJ/mol (1.4%) on average, and by at most 4. The forces leave out the grid's response. Adding it, on a finer grid, moved 34 structures' free energies by 0.3 kJ/mol on average (0.4% of a typical barrier), and by at most 3.", "separate_reactants": {"about": "The zero of every level is the cluster alone at 1 mol/L, and the etchant together with its waters at 1 mol/L, each in the continuum. The etchant's waters are arranged as in a further search, for forms with fewer hydrogen bonds, whose softer vibrations lower the free energy. ", "cluster": {"centre": "Ge2", "centre's_charge": 0.77, "centre's_neighbours": [{"atoms": "Ge2–H4", "group": "H, which leaves", "length_ang": 1.54, "bond_order": 0.94, "charge": -0.1}, {"atoms": "Ge2–F1", "group": "F", "length_ang": 1.819, "bond_order": 0.58, "charge": -0.62, "hydrogen_bonds_accepted": 0, "angle_from_the_leaving_atom": 103}, {"atoms": "Ge2–Ge3", "group": "GeH₃", "length_ang": 2.436, "bond_order": 0.97, "charge": 0.28, "angle_from_the_leaving_atom": 116}, {"atoms": "Ge2–H5", "group": "H", "length_ang": 1.54, "bond_order": 0.94, "charge": -0.1, "angle_from_the_leaving_atom": 111}], "highest_filled_eV": -9.987, "lowest_empty_eV": 1.102}, "etchant_with_its_waters": {"molecules": "HF₂⁻ + 3 H₂O", "highest_filled_eV": -11.33, "imaginary_modes_counted_as_real_per_cm": ["52i"]}}, "mechanism": "direct: no adduct of the new group was found to lie on the path", "lowest_path_found": [{"point": "the reactants' complex", "molecules": "Ge₂H₅F + HF₂⁻ + 3 H₂O", "free_energy_at_25_C_kJ_per_mol": {"ωB97M-V": 28.2, "PBE0-D3(BJ)": 30.0, "r²SCAN-D4": 24.6, "LC-ωPBE-D3(BJ)": 32.6, "ωB97M-V in C-PCM": 21.1}, "energy_without_thermal_terms_by_ωB97M-V_kJ_per_mol": -35.7, "centre": "Ge2", "centre's_charge": 0.74, "centre's_neighbours": [{"atoms": "Ge2–H4", "group": "H, which leaves", "length_ang": 1.535, "bond_order": 0.94, "charge": -0.1}, {"atoms": "Ge2–F1", "group": "F", "length_ang": 1.862, "bond_order": 0.51, "charge": -0.65, "hydrogen_bonds_accepted": 0, "angle_from_the_leaving_atom": 98}, {"atoms": "Ge2–Ge3", "group": "GeH₃", "length_ang": 2.432, "bond_order": 0.97, "charge": 0.26, "angle_from_the_leaving_atom": 119}, {"atoms": "Ge2–H10", "group": "H", "length_ang": 1.535, "bond_order": 0.94, "charge": -0.1, "angle_from_the_leaving_atom": 115}]}, {"point": "saddle 1", "what": "Between the two ends of its descents, Ge2–F5 forms, Ge2–O9 forms, Ge2–H4 breaks, H14 moves from F6 to H4 and H19 moves from O9 to F6.", "unstable_mode_per_cm": "647i", "that_mode_mostly_changes": ["F6–H14", "H4–H14", "Ge2–H4"], "free_energy_at_25_C_kJ_per_mol": {"ωB97M-V": 131.4, "PBE0-D3(BJ)": 130.9, "r²SCAN-D4": 114.1, "LC-ωPBE-D3(BJ)": 138.6, "ωB97M-V in C-PCM": 135.0}, "energy_without_thermal_terms_by_ωB97M-V_kJ_per_mol": 68.6, "centre": "Ge2", "centre's_charge": 0.98, "centre's_neighbours": [{"atoms": "Ge2–H4", "group": "H₂, which leaves", "length_ang": 1.95, "bond_order": 0.32, "charge": -0.23}, {"atoms": "Ge2–F1", "group": "F", "length_ang": 1.803, "bond_order": 0.59, "charge": -0.6, "hydrogen_bonds_accepted": 0, "angle_from_the_leaving_atom": 83}, {"atoms": "Ge2–Ge3", "group": "GeH₃", "length_ang": 2.437, "bond_order": 0.94, "charge": 0.29, "angle_from_the_leaving_atom": 91}, {"atoms": "Ge2–F5", "group": "F", "length_ang": 1.935, "bond_order": 0.41, "charge": -0.61, "hydrogen_bonds_accepted": 2, "angle_from_the_leaving_atom": 173}, {"atoms": "Ge2–H10", "group": "H", "length_ang": 1.53, "bond_order": 0.91, "charge": -0.09, "angle_from_the_leaving_atom": 88}], "other_changing_bonds": [{"atoms": "H4–H14", "length_ang": 0.968, "bond_order": 0.48}, {"atoms": "F6–H14", "length_ang": 1.22, "bond_order": 0.33}, {"atoms": "F6–H19", "length_ang": 1.703, "bond_order": 0.1}]}, {"point": "the products' complex", "molecules": "Ge₂H₄F₃⁻ + H₂ + 3 H₂O", "free_energy_at_25_C_kJ_per_mol": {"ωB97M-V": -1.5, "PBE0-D3(BJ)": 16.0, "r²SCAN-D4": -6.4, "LC-ωPBE-D3(BJ)": 12.9, "ωB97M-V in C-PCM": -4.3}, "energy_without_thermal_terms_by_ωB97M-V_kJ_per_mol": -55.0, "centre": "Ge2", "centre's_charge": 1.14, "centre's_neighbours": [{"atoms": "Ge2–H4", "group": "H₂, which leaves", "length_ang": 3.249, "bond_order": 0, "charge": 0.0}, {"atoms": "Ge2–F1", "group": "F", "length_ang": 1.945, "bond_order": 0.41, "charge": -0.66, "hydrogen_bonds_accepted": 1}, {"atoms": "Ge2–Ge3", "group": "GeH₃", "length_ang": 2.439, "bond_order": 0.94, "charge": 0.25}, {"atoms": "Ge2–F5", "group": "F", "length_ang": 1.83, "bond_order": 0.55, "charge": -0.58, "hydrogen_bonds_accepted": 1}, {"atoms": "Ge2–F6", "group": "F", "length_ang": 1.946, "bond_order": 0.41, "charge": -0.65, "hydrogen_bonds_accepted": 1}, {"atoms": "Ge2–H10", "group": "H", "length_ang": 1.533, "bond_order": 0.91, "charge": -0.11}]}], "barrier": {"at_25_C_kJ_per_mol": {"ωB97M-V": 131.4, "PBE0-D3(BJ)": 130.9, "r²SCAN-D4": 114.1, "LC-ωPBE-D3(BJ)": 138.6, "ωB97M-V in C-PCM": 135.0}, "range_over_the_methods_kJ_per_mol": 24.5, "that_range_as_percent_of_ωB97M-V's_barrier": 19, "by_ωB97M-V_it_runs": "from the separate reactants to saddle 1", "its_parts_by_ωB97M-V_kJ_per_mol": {"energy_in_a_vacuum": 32.3, "the_continuum": 36.3, "zero_point_energy": 3.5, "thermal_enthalpy": -2.0, "minus_T_times_entropy": 61.3}, "the_same_rise_by_the_structures'_B3LYP-D4_kJ_per_mol": 139.3}, "rates": [{"celsius": 25, "barrier_by_ωB97M-V_kJ_per_mol": 131.4, "log10_of_the_rate_per_second_with_1_mol_per_L_of_etchant": {"ωB97M-V": -10.2, "PBE0-D3(BJ)": -10.1, "r²SCAN-D4": -7.2, "LC-ωPBE-D3(BJ)": -11.5, "ωB97M-V in C-PCM": -10.8}, "log10_of_the_dilute_rate_constant_from_the_separate_reactants_by_ωB97M-V_L_per_mol_s": -10.2}, {"celsius": 80, "barrier_by_ωB97M-V_kJ_per_mol": 142.3, "log10_of_the_rate_per_second_with_1_mol_per_L_of_etchant": {"ωB97M-V": -8.2, "PBE0-D3(BJ)": -8.1, "r²SCAN-D4": -5.6, "LC-ωPBE-D3(BJ)": -9.2, "ωB97M-V in C-PCM": -8.7}}], "another_path": {"mechanism": "associative: the centre takes a new group, and the bond breaks afterwards", "points": ["the reactants' complex", {"point": "held point 1", "what": "No lower saddle was found for this part, in which Ge2–F6 forms. In its place this is the structure relaxed with Ge2–F6 held apart, from which DFT falls to the bonded side when it's let go.", "force_left_on_that_bond_eV_per_ang": 0.08, "free_energy_at_25_C_kJ_per_mol": {"ωB97M-V": 42.8, "PBE0-D3(BJ)": 41.5, "r²SCAN-D4": 38.4, "LC-ωPBE-D3(BJ)": 44.0, "ωB97M-V in C-PCM": 36.7}, "energy_without_thermal_terms_by_ωB97M-V_kJ_per_mol": -20.1, "centre": "Ge2", "centre's_charge": 0.75, "centre's_neighbours": [{"atoms": "Ge2–H4", "group": "H, which leaves", "length_ang": 1.539, "bond_order": 0.94, "charge": -0.1}, {"atoms": "Ge2–F1", "group": "F", "length_ang": 1.824, "bond_order": 0.57, "charge": -0.62, "hydrogen_bonds_accepted": 0, "angle_from_the_leaving_atom": 102}, {"atoms": "Ge2–Ge3", "group": "GeH₃", "length_ang": 2.436, "bond_order": 0.97, "charge": 0.27, "angle_from_the_leaving_atom": 116}, {"atoms": "Ge2–F6", "group": "F", "length_ang": 3.367, "bond_order": 0, "charge": -0.64, "hydrogen_bonds_accepted": 2, "angle_from_the_leaving_atom": 74}, {"atoms": "Ge2–H10", "group": "H", "length_ang": 1.535, "bond_order": 0.94, "charge": -0.09, "angle_from_the_leaving_atom": 112}]}, {"point": "intermediate 1", "what": "an adduct", "molecules": "Ge₂H₆F₃⁻ + 3 H₂O", "free_energy_at_25_C_kJ_per_mol": {"ωB97M-V": 28.9, "PBE0-D3(BJ)": 30.6, "r²SCAN-D4": 24.5, "LC-ωPBE-D3(BJ)": 33.3, "ωB97M-V in C-PCM": 23.9}, "energy_without_thermal_terms_by_ωB97M-V_kJ_per_mol": -39.6, "centre": "Ge2", "centre's_charge": 0.74, "centre's_neighbours": [{"atoms": "Ge2–H4", "group": "H, which leaves", "length_ang": 1.534, "bond_order": 0.94, "charge": -0.1}, {"atoms": "Ge2–F1", "group": "F", "length_ang": 1.91, "bond_order": 0.45, "charge": -0.64, "hydrogen_bonds_accepted": 1, "angle_from_the_leaving_atom": 95}, {"atoms": "Ge2–Ge3", "group": "GeH₃", "length_ang": 2.429, "bond_order": 0.97, "charge": 0.26, "angle_from_the_leaving_atom": 120}, {"atoms": "Ge2–F6", "group": "F", "length_ang": 2.262, "bond_order": 0.21, "charge": -0.62, "hydrogen_bonds_accepted": 1, "angle_from_the_leaving_atom": 84}, {"atoms": "Ge2–H10", "group": "H", "length_ang": 1.533, "bond_order": 0.94, "charge": -0.1, "angle_from_the_leaving_atom": 116}]}, {"point": "saddle 2", "what": "Between the two ends of its descents, Ge2–H4 breaks and H14 moves from F6 to H4.", "unstable_mode_per_cm": "567i", "that_mode_mostly_changes": ["F6–H14", "H4–H14", "Ge2–H4"], "free_energy_at_25_C_kJ_per_mol": {"ωB97M-V": 133.4, "PBE0-D3(BJ)": 129.3, "r²SCAN-D4": 112.0, "LC-ωPBE-D3(BJ)": 143.0, "ωB97M-V in C-PCM": 134.0}, "energy_without_thermal_terms_by_ωB97M-V_kJ_per_mol": 62.9, "centre": "Ge2", "centre's_charge": 1.01, "centre's_neighbours": [{"atoms": "Ge2–H4", "group": "H₂, which leaves", "length_ang": 1.97, "bond_order": 0.3, "charge": -0.25}, {"atoms": "Ge2–F1", "group": "F", "length_ang": 1.89, "bond_order": 0.46, "charge": -0.63, "hydrogen_bonds_accepted": 1, "angle_from_the_leaving_atom": 172}, {"atoms": "Ge2–Ge3", "group": "GeH₃", "length_ang": 2.439, "bond_order": 0.94, "charge": 0.29, "angle_from_the_leaving_atom": 89}, {"atoms": "Ge2–F5", "group": "F", "length_ang": 1.817, "bond_order": 0.57, "charge": -0.58, "hydrogen_bonds_accepted": 1, "angle_from_the_leaving_atom": 84}, {"atoms": "Ge2–H10", "group": "H", "length_ang": 1.534, "bond_order": 0.91, "charge": -0.08, "angle_from_the_leaving_atom": 85}], "other_changing_bonds": [{"atoms": "H4–H14", "length_ang": 0.961, "bond_order": 0.5}, {"atoms": "F6–H14", "length_ang": 1.23, "bond_order": 0.33}]}, "the products' complex"], "barrier_at_25_C_kJ_per_mol": {"ωB97M-V": 133.4, "PBE0-D3(BJ)": 129.3, "r²SCAN-D4": 112.0, "LC-ωPBE-D3(BJ)": 143.0, "ωB97M-V in C-PCM": 134.0}}, "other_minima": [{"point": "intermediate 2", "what": "an adduct", "molecules": "Ge₂H₇OF + HF₂⁻ + 2 H₂O", "free_energy_at_25_C_kJ_per_mol": {"ωB97M-V": 34.4, "PBE0-D3(BJ)": 32.4, "r²SCAN-D4": 28.2, "LC-ωPBE-D3(BJ)": 36.9, "ωB97M-V in C-PCM": 23.3}, "energy_without_thermal_terms_by_ωB97M-V_kJ_per_mol": -34.7, "centre": "Ge2", "centre's_charge": 0.73, "centre's_neighbours": [{"atoms": "Ge2–H4", "group": "H, which leaves", "length_ang": 1.535, "bond_order": 0.94, "charge": -0.1}, {"atoms": "Ge2–F1", "group": "F", "length_ang": 1.887, "bond_order": 0.47, "charge": -0.67, "hydrogen_bonds_accepted": 0, "angle_from_the_leaving_atom": 96}, {"atoms": "Ge2–Ge3", "group": "GeH₃", "length_ang": 2.433, "bond_order": 0.97, "charge": 0.26, "angle_from_the_leaving_atom": 120}, {"atoms": "Ge2–O8", "group": "OH₂", "length_ang": 2.389, "bond_order": 0.21, "charge": -0.77, "hydrogen_bonds_accepted": 0, "angle_from_the_leaving_atom": 81}, {"atoms": "Ge2–H10", "group": "H", "length_ang": 1.535, "bond_order": 0.94, "charge": -0.1, "angle_from_the_leaving_atom": 116}]}], "net_reaction": {"about": "That bond's reaction with the neutral reagent, between separate molecules in the continuum with no explicit water, each at 1 mol/L but for water, which is pure. Against eight measured equilibria, ωB97M-V's net reactions are 28 kJ/mol (109%) too favourable for the four in which HF replaces a borate's OH, and 6 (47%) off on average for the rest. Against the NBS tables (Wagman et al., J. Phys. Chem. Ref. Data 11, Suppl. 2, 1982), ωB97M-V in SMD hydrates a lone HF 14 kJ/mol (43%) too weakly, and a water 4 kJ/mol (16%) too strongly, which by itself makes the side with HF too high.", "smiles": "F + [F][GeH2][GeH3] >> [F][GeH]([F])[GeH3] + [H][H]", "free_energy_at_25_C_kJ_per_mol": {"ωB97M-V": -44.1, "PBE0-D3(BJ)": -36.1, "r²SCAN-D4": -50.6, "LC-ωPBE-D3(BJ)": -38.7, "CCSD(T)": -37.2, "ωB97M-V in C-PCM": -42.2}, "energy_without_thermal_terms_by_ωB97M-V_kJ_per_mol": -41.9}, "other_saddles_or_held_points": {"about": "These are the structures' own B3LYP-D4 energies, with no thermal terms, above the reactants' complex. None is on the paths above.", "list": [{"between": ["the reactants' complex", "intermediate 2"], "is_a_saddle": false, "energy_kJ_per_mol": 8.4, "changing_bonds_ang": ["Ge–O 3.46"]}, {"between": ["the products' complex", "intermediate 2"], "is_a_saddle": true, "energy_kJ_per_mol": 108.6, "changing_bonds_ang": ["Ge–H 1.97", "Ge–F 1.94", "H–H 0.95", "F–H 1.25", "F–H 1.74"]}]}, "starts_in_the_search": 9253, "series": ["Ge(GeH₃)–H, with H or F on the centre, in which what changes is the number of F groups on the centre", "GeH(GeH₃)F–H with each etchant"], "structures_ang": {"the separate cluster": ["F -2.134 0.991 0.185", "Ge -0.422 1.012 -0.432", "Ge 0.600 -1.042 0.387", "H 0.129 2.326 0.151", "H -0.617 1.112 -1.956", "H 2.052 -1.108 -0.118", "H -0.192 -2.250 -0.141", "H 0.583 -1.040 1.926"], "the reactants' complex": ["F -3.534 0.166 -2.573", "Ge -2.384 0.568 -1.165", "Ge -0.313 -0.431 -1.957", "H -3.165 -0.128 -0.042", "F -0.993 1.135 0.771", "F 1.006 2.269 0.579", "O 2.971 0.405 0.298", "O 1.969 -1.775 1.781", "O -0.779 -1.213 2.011", "H -2.527 2.096 -1.196", "H -0.554 -1.095 -3.329", "H 0.767 0.654 -2.113", "H 0.183 -1.496 -0.964", "H 0.086 1.755 0.662", "H 2.298 1.115 0.396", "H 3.770 0.761 0.716", "H 1.007 -1.590 1.861", "H 2.325 -1.019 1.265", "H -1.257 -1.836 1.444", "H -0.876 -0.342 1.556"], "saddle 1": ["F 1.585 -2.105 1.280", "Ge 0.854 -0.904 0.151", "Ge -0.133 1.020 1.276", "H 2.619 -0.081 0.252", "F -0.787 -1.929 0.125", "F 2.622 1.334 -1.416", "O -1.887 -0.420 -2.090", "O -2.201 -1.933 2.455", "O 0.078 1.615 -2.250", "H 1.164 -1.281 -1.299", "H -0.098 0.707 2.783", "H 0.705 2.269 0.970", "H -1.584 1.192 0.805", "H 2.642 0.544 -0.487", "H -1.169 0.251 -2.111", "H -1.657 -1.002 -1.343", "H -1.700 -1.937 1.611", "H -1.801 -1.211 2.964", "H 1.016 1.517 -1.952", "H -0.266 2.353 -1.725"], "the products' complex": ["F 0.575 -2.029 1.048", "Ge 1.088 -0.786 -0.356", "Ge 0.726 1.149 1.084", "H 3.901 -0.212 1.164", "F -0.331 -1.475 -1.284", "F 1.349 0.355 -1.911", "O -2.572 -0.060 -0.742", "O -1.970 -1.335 1.836", "O -0.939 1.823 -2.306", "H 2.348 -1.597 -0.681", "H -0.723 1.638 0.947", "H 1.004 0.761 2.547", "H 1.687 2.273 0.655", "H 4.126 0.397 1.562", "H -3.377 -0.381 -1.176", "H -1.861 -0.668 -1.036", "H -1.063 -1.624 1.597", "H -2.280 -0.858 1.042", "H -0.101 1.323 -2.203", "H -1.585 1.305 -1.787"], "held point 1": ["F -0.873 3.475 0.819", "Ge -0.039 1.855 0.892", "Ge -1.020 0.769 2.840", "H 1.442 2.256 1.012", "F 2.805 -0.106 -1.093", "F 1.725 -1.007 0.708", "O -1.318 -0.913 -2.333", "O 1.082 0.276 -3.184", "O -0.748 -1.776 0.200", "H -0.363 1.264 -0.487", "H -2.449 0.305 2.511", "H -0.163 -0.434 3.263", "H -1.068 1.797 3.987", "H 2.283 -0.541 -0.215", "H -1.529 -1.693 -2.868", "H -1.128 -1.267 -1.427", "H 1.701 0.139 -2.435", "H 0.243 -0.146 -2.893", "H 0.186 -1.514 0.407", "H -0.768 -2.739 0.296"], "intermediate 1": ["F 2.412 -1.043 0.925", "Ge 0.544 -1.159 1.300", "Ge 0.133 1.188 1.768", "H 0.695 -2.149 2.462", "F -3.017 -0.751 -0.017", "F -1.665 -1.381 1.735", "O -1.471 -0.592 -2.243", "O 2.846 0.533 -1.286", "O 0.314 1.489 -1.999", "H 0.174 -1.766 -0.059", "H 1.411 2.022 1.550", "H -0.978 1.727 0.848", "H -0.323 1.347 3.232", "H -2.399 -1.041 0.803", "H -0.340 0.750 -2.062", "H -0.937 -1.400 -2.222", "H 1.944 0.855 -1.512", "H 2.719 -0.028 -0.494", "H -2.040 -0.654 -1.442", "H -0.022 2.053 -1.286"], "saddle 2": ["F 0.089 1.584 -2.228", "Ge 1.319 0.672 -1.119", "Ge 0.599 1.615 1.011", "H 2.545 -0.506 -0.126", "F 0.608 -0.891 -1.712", "F 1.928 -1.954 1.399", "O -2.538 1.002 -1.496", "O -0.488 -2.400 0.341", "O -2.460 -0.562 0.837", "H 2.554 1.001 -1.968", "H 0.107 0.491 1.930", "H -0.504 2.658 0.771", "H 1.853 2.276 1.610", "H 2.263 -1.136 0.543", "H -2.465 0.461 -0.678", "H -1.617 1.211 -1.748", "H -0.243 -2.017 -0.523", "H 0.348 -2.291 0.856", "H -1.733 -1.228 0.739", "H -2.168 0.013 1.560"], "intermediate 2": ["F -1.883 -0.113 3.871", "Ge -1.446 -0.592 2.099", "Ge 0.092 1.227 1.607", "H -2.881 -0.544 1.556", "F -1.859 0.332 -1.991", "F -0.057 1.410 -2.889", "O 1.630 -1.718 -0.615", "O -1.041 -1.383 -0.119", "O 2.188 0.756 -1.638", "H -0.895 -1.984 2.435", "H -0.318 1.942 0.307", "H 1.525 0.685 1.443", "H 0.080 2.248 2.764", "H -0.967 0.873 -2.441", "H 1.873 -0.844 -1.017", "H 1.796 -2.371 -1.311", "H -1.347 -0.744 -0.808", "H -0.079 -1.529 -0.304", "H 1.358 1.034 -2.100", "H 2.232 1.317 -0.849"]}, "run_times": ["search by a learned potential (OrbMol-v2) plus a model of solvation, 2 runs (12 to 20 atoms): 333 to 860 s each on 16 vCPUs (AMD EPYC).", "convergence of saddles, with the descents to their ends, by B3LYP-D4 in C-PCM water, in PySCF, 5 runs (20 atoms): 293 to 630 s each on 8 vCPUs (AMD EPYC, Intel Xeon).", "relaxation of the lowest candidates by B3LYP-D4 in C-PCM water, in PySCF, 4 runs (20 atoms): 262 to 385 s each on 8 vCPUs (AMD EPYC).", "vibrations by B3LYP-D4 in C-PCM water, in PySCF, 7 runs (20 atoms): 273 to 498 s each on 16 vCPUs (AMD EPYC, Intel Xeon).", "def2-TZVPD single points in PySCF, in four functionals in SMD water, and in ωB97M-V also in C-PCM and a vacuum, 13 runs (2 to 20 atoms): 5 to 539 s each on 4 vCPUs (AMD EPYC, Intel Xeon).", "search by a learned potential (OrbMol-v2) plus a model of solvation, 4 runs (2 to 8 atoms): 11 to 151 s each on 4 vCPUs (AMD EPYC).", "relaxation of the lowest candidates by B3LYP-D4 in C-PCM water, in PySCF, 5 runs (2 to 12 atoms): 12 to 105 s each on 4 vCPUs (AMD EPYC).", "vibrations by B3LYP-D4 in C-PCM water, in PySCF, 5 runs (2 to 12 atoms): 4 to 189 s each on 4 vCPUs (AMD EPYC)."]}